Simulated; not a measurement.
{"formula": "YPd4Sn12", "space_group": "Im-3", "property": "relaxed structure and formation energy", "method": {"name": "r²SCAN", "program": "dft", "known_error": "On alloys and other crystals with few anions or none in our tests, it missed measured formation enthalpies by 0.05 eV per atom and volumes by 1.5% on average. Its competing phases and elements may have used any of our builds. Put on one zero, their energies agreed within 0.13 meV per atom in nine of ten, but about one magnetic run in fifty ended in another state."}, "notes": ["A learned potential took the relaxation's first steps, and DFT finished it. No distortion of lower symmetry was looked for, except any that an order of spins or orbitals brings, so the crystal may be unstable against one.", "The values with spin–orbit coupling rest on a further run, with no atom moved. All the others leave it out.", "The hull is built from a list of measured and predicted phases of these elements, in the same method. Most of those were relaxed by a learned potential and then loosely by DFT, which in a few left the potential's cell as it was.", "In our tests the cohesive energies of 22 transition metals missed by 0.4 eV per atom on average, and a compound carries its elements' errors in proportion.", "The states at the Fermi level are averaged over about 0.1 eV.", "The formation energy is relative to hcp Y (ferromagnetic in r²SCAN, unlike the real metal; the moments lower that metal by about 40 meV per Y atom), fcc Pd (ferromagnetic in r²SCAN, unlike the real metal; the moments lower that metal by about 10 meV per Pd atom) and grey Sn.", "Our list of phases has no other structure of this formula, so none was compared.", "r²SCAN puts grey tin, the reference for Sn, about 0.1 eV per atom too far below white tin, the metal (against the real difference in Mehl et al., arXiv:2010.07168). So a metal's formation energy can be about 0.1 eV too high for each Sn atom, as our fit to measured intermetallics also finds, with a wide scatter. That changes its energy above the hull only where elemental Sn is a competing phase."], "structure": {"cell": {"a": 9.425}, "sites": [["Y", "2a", 0, 0, 0], ["Pd", "8c", 0.25, 0.25, 0.25], ["Sn", "24g", 0, 0.1591, 0.3429]], "relaxed_in": "r²SCAN", "before_relaxation": {"source": "a guess, made by putting other elements into a known structure and scaling its cell", "space_group": "Im-3", "cell": {"a": 9.509}, "sites": [["Y", "2a", 0, 0, 0], ["Pd", "8c", 0.25, 0.25, 0.25], ["Sn", "24g", 0, 0.1597, 0.3442]]}}, "values": {"formation_energy_eV_per_atom": -0.279, "energy_above_hull_meV_per_atom": 77, "cohesive_energy_eV_per_atom": 3.79, "band_gap_eV": 0.0, "states_at_fermi_level_per_eV_per_atom": 0.44, "unenhanced_sommerfeld_coefficient_mJ_per_K2_per_mol_of_atoms": 1.03, "density_g_per_cm3": 7.69, "volume_Å3_per_atom": 24.63, "magnetic_order": "none", "formation_energy_with_spin_orbit_eV_per_atom": -0.278, "band_gap_with_spin_orbit_eV": 0.0, "states_at_fermi_level_with_spin_orbit_per_eV_per_atom": 0.43, "dimensions_of_bonding": 3, "is_polar": false, "nearest_neighbours_Å": {"Pd–Sn": 2.66, "Y–Sn": 3.56}, "neighbours": {"Y": "12 Sn at 3.56 Å", "Pd": "6 Sn at 2.66 Å [octahedron, angles 84 to 96°]", "Sn": "2 Pd at 2.66 Å (125° apart), 2 Sn at 2.96 and 3.00 Å and 1 Y at 3.56 Å [4 more Sn at 3.54 Å]"}, "lowest_mixture_of_other_formulas": [{"formula": "PdSn2", "space_group": "Fm-3m", "share_of_atoms": 0.529, "formation_energy_eV_per_atom": -0.338, "structure_is_by_analogy": true}, {"formula": "YPdSn2", "space_group": "Pnma", "share_of_atoms": 0.235, "formation_energy_eV_per_atom": -0.751, "structure_is_from": "Alexandria"}, {"formula": "Sn", "share_of_atoms": 0.235}], "energy_above_that_mixture_meV_per_atom": 77}, "notes_on_the_results": {"notes": ["The PdSn₂ in the mixture lies 7 meV per atom below a measured form, which is in space group I4_1/acd (COD 1536200).", "No moments survive from a start with parallel spins."]}, "run_times": {"relaxation_and_ground_state": ["The learned potential PET-MAD, first guess at the structure, which DFT may not use (17 atoms): 17 s on 4 vCPUs (AMD EPYC).", "r²SCAN single point, 3 runs (17 atoms): from 11 s (3×3×3 k-mesh, spin-polarised) to 38 s (6×6×6 k-mesh) on 4 vCPUs, summing to 64 s.", "r²SCAN single point (17 atoms, 5×5×5 k-mesh, spin-polarised, light settings): 12 s on 16 vCPUs (Intel Xeon).", "r²SCAN relaxation (17 atoms, 5×5×5 k-mesh, 4 steps): 10 s on 16 vCPUs (Intel Xeon).", "r²SCAN single point with band energies (17 atoms, 5×5×5 k-mesh, bands at 35 k-points): 15 s on 16 vCPUs (Intel Xeon).", "r²SCAN single point with density of states (17 atoms, 4×4×4 k-mesh, 8×8×8 k-mesh for the density of states): 13 s on 16 vCPUs (Intel Xeon).", "r²SCAN+SOC single point with density of states (17 atoms, 4×4×4 k-mesh, 8×8×8 k-mesh for the density of states): 44 s on 16 vCPUs (Intel Xeon).", "Together these used 30 vCPU-minutes."]}}